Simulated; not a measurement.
{"formula": "HfZrMo", "space_group": "I4mm", "property": "plasma frequency and Fermi velocity", "method": {"name": "r²SCAN", "program": "The DFT code and BoltzTraP2 26.3.1", "known_error": "In our tests on 28 metals, its plasma frequencies missed the measured ones by 13% in the median and were mostly too high, most of all in the magnets Fe and FeSn, at 1.7 and 2.6 times the measured."}, "notes": ["BoltzTraP2 interpolated the bands from 1939 irreducible k-points. The sums over the Fermi surface are at 300 K, without spin–orbit coupling. The plasma frequency is Drude's, unscreened. All electrons are taken to have one mean free path λ, which isn't calculated. Correlations that make electrons heavier are left out.", "These are the figures of the magnetic order that is given, and can change much with that order."], "caution": "The crystal's structure or ground state is in some doubt; see the notes after the results.", "values": {"plasma_frequency_eV": 4.41, "rms_fermi_velocity_1e5_m_per_s": 3.71, "resistivity_times_mean_free_path_1e-16_ohm_m2": 9.97, "lowest_plasma_frequency_eV": 3.45, "highest_plasma_frequency_eV": 4.82, "resistivity_times_mean_free_path_along_best_axis_1e-16_ohm_m2": 8.2, "resistivity_times_mean_free_path_along_worst_axis_1e-16_ohm_m2": 17.5, "spin_polarisation_of_current_percent": 31}, "structure": {"cell": {"a": 3.38, "c": 10.591}, "sites": [["Hf", "2a", 0, 0, 0], ["Zr", "2a", 0, 0, 0.2933], ["Mo", "2a", 0, 0, 0.644]], "relaxed_in": "r²SCAN", "starting_structure": "a calculated one from the Alexandria database"}, "ground_state": {"method": "r²SCAN", "program": "dft", "energy_above_hull_meV_per_atom": 119, "magnetic_order": "ferromagnetic", "kind_of_order_is_decided_in_this_method": false}, "notes_on_the_results": {"notes": ["The plasma frequency is 4.82 eV in the ab plane and 3.45 along c, with a root mean square of 4.41.", "The resistivity times λ is 8.20 × 10⁻¹⁶ Ω m² in the ab plane and 17.5 along c, with a harmonic mean of 9.97.", "The mean plasma frequency is 3.57 eV for the majority spin and 2.59 eV for the minority spin, which add in squares. In these sums the two spins have 0.62 and 0.48 states per eV and atom, with root-mean-square velocities of 3.99 and 3.30 × 10⁵ m/s. With one relaxation time, the current's spin polarisation is 31%, in favour of the majority spin.", "The remaining notes are on the crystal's structure and ground state.", "The magnetic order is undecided, since the lowest states are too close to rank with confidence. DFT often gives a metal weak moments that the real one lacks, so this one's may not be real."]}, "run_times": {"this_property": ["r²SCAN single point with band energies (3 atoms, 4,000 k-points, bands at 117 k-points, spin-polarised): 91 s on 4 vCPUs (Intel Xeon).", "r²SCAN single point with band energies, 7 runs (3 atoms, 4,000 k-points, spin-polarised): from 28 s (bands at 320 k-points) to 67 s (bands at 338 k-points) on 16 vCPUs (Intel Xeon), summing to 4.7 min.", "BoltzTraP2, band interpolation and Boltzmann transport, 4 runs (3 atoms, 10 bands): from 8 s (117 irreducible k-points) to 37 s (1,939 irreducible k-points) on 4 vCPUs (AMD EPYC), summing to 63 s.", "Together these used 86 vCPU-minutes."]}}